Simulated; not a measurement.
{"formula": "Sr2AgMoO6", "space_group": "P2_1/c", "property": "effective masses", "method": {"name": "r²SCAN without spin–orbit coupling or phonons, as the bare bands' conductivity masses, averaged over each edge's carriers at 300 K", "program": "The DFT code and BoltzTraP2 26.3.1", "known_error": "We have no test on magnets, whose masses depend strongly on the functional."}, "notes": ["A carrier's mass is the harmonic mean over directions.", "The distance to the next band is the least at one k-point, among the states within 0.1 eV of the edge.", "The moments are held in their order, which a real crystal may have lost at 300 K. Another order, even of nearly the same energy, can halve or double a heavy mass.", "The remaining notes are on the crystal's structure and ground state.", "r²SCAN can choose the wrong magnetic order, or give one to a crystal that really has none."], "caution": "Some of these results are doubtful; see the notes after them.", "structure": {"cell": {"a": 5.785, "b": 5.99, "c": 9.704, "beta": 126.38}, "sites": [["Ag", "2a", 0, 0, 0], ["Sr", "4e", 0.2399, 0.0531, 0.749], ["Mo", "2d", 0.5, 0, 0.5], ["O", "4e", 0.1905, 0.1763, 0.4604], ["O", "4e", 0.2792, 0.7359, 0.4515], ["O", "4e", 0.3463, 0.0309, 0.2606]], "relaxed_in": "r²SCAN", "starting_structure": "a calculated one from the Alexandria database"}, "values": {"electron_mass_mₑ": 0.98, "electron_masses_by_direction_mₑ": {"at 16° from c": 0.79, "along b": 0.99, "at 16° from the normal to the bc plane": 1.3}, "electron_density_of_states_mass_mₑ": 1.9, "effective_density_of_conduction_states_at_300_K_per_cm3": 6.5e+19, "distance_to_the_next_conduction_band_of_its_spin_eV": 0.0, "hole_mass_mₑ": 2.1, "hole_masses_by_direction_mₑ": {"along a": 1.5, "along b": 1.7, "normal to the ab plane": 5.5}, "hole_density_of_states_mass_mₑ": 5.2, "effective_density_of_valence_states_at_300_K_per_cm3": 3e+20, "distance_to_the_next_valence_band_of_its_spin_eV": 0.0}, "ground_state": {"method": "r²SCAN", "program": "dft", "energy_above_hull_meV_per_atom": 90, "magnetic_order": "antiferromagnetic"}, "notes_on_the_results": {"notes": ["The gap of these bands, 0.22 eV, is well under HSE06's, 1.36, so their edges may be other states than the real ones, or have other shapes.", "The magnetic cell is twice as large as the crystal's primitive cell. That folds the bands, so the next band can be the same one, brought from another wavevector.", "The remaining notes are on the crystal's structure and ground state.", "Without a U, the gap in r²SCAN of a compound with moments on an open d shell can be several times too narrow."]}, "run_times": {"this_property": ["r²SCAN single point with band energies, 10 runs (40 atoms, 180 k-points, spin-polarised): from 66 s (bands at 1 k-point) to 3.2 min (bands at 160 k-points) on 16 vCPUs (AMD EPYC), summing to 24 min.", "BoltzTraP2, band interpolation and Boltzmann transport (40 atoms, 16 bands, 664 irreducible k-points): 36 s on 4 vCPUs (AMD EPYC).", "Together these used 6.4 vCPU-hours."]}}